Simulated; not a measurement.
{"formula": "BaSr2Y2Cu2PtO10", "space_group": "Cm", "property": "electric field gradients and quadrupole couplings", "method": {"name": "r²SCAN+U (U = 3 eV on Cu)", "program": "dft", "known_error": "In our tests on 74 crystals, none a known magnet or with a U, 83 quadrupole couplings lay typically 10% from the measured ones, but small ones can be far off, and in four salts with nearly degenerate d orbitals Fe's Mössbauer splittings were mostly 1.6 to 3 times too large."}, "notes": ["The gradients are for atoms at rest. Vzz is the tensor's principal value of largest size. A coupling is the size of eQVzz/h, for the isotope's tabulated quadrupole moment Q (Stone, IAEA, INDC(NDS)-0833, 2021). A site's number counts its element's sites in the structure's order.", "Spin–orbit coupling is left out, which can move the gradients at and beside Pt. In our tests it moved some heavy elements' by next to nothing, and Bi's in Bi₂Se₃ by over half.", "The gradients are those of the magnetic state, whose order, uneven filling of the orbitals or slight distortion can give a site a gradient or an asymmetry that the structure's symmetry forbids. Where it makes a site's atoms differ, the largest is given. An NQR line leaves out the hyperfine field of that order, which would split it.", "The remaining notes are on the crystal's structure and ground state.", "In our tests on ten oxides and oxychlorides of divalent Cu, the gap in r²SCAN with a U missed measured ones by 0.4 eV on average, and was from 1.0 too narrow to 0.4 too wide.", "r²SCAN+U can choose the wrong magnetic order, or give one to a crystal that really has none.", "Where Cu is beyond divalent, the gap and the moments can be false: r²SCAN with a U gave both to LaCuO₃, whose films are paramagnetic metals (Wang et al., arXiv:2504.07369, 2025)."], "caution": "Some of these results are doubtful; see the notes after them.", "values": {"sites": {"Ba": {"Vzz_1e21_V_per_m2": 11.6, "asymmetry": 0.16, "isotope": "137Ba", "quadrupole_coupling_size_MHz": 66.5, "highest_NQR_line_MHz": 33.4}, "Sr1": {"Vzz_1e21_V_per_m2": 5.78, "asymmetry": 0.88, "isotope": "87Sr", "quadrupole_coupling_size_MHz": 42.6, "highest_NQR_line_MHz": 6.64}, "Sr2": {"Vzz_1e21_V_per_m2": 5.65, "asymmetry": 0.81, "isotope": "87Sr", "quadrupole_coupling_size_MHz": 41.7, "highest_NQR_line_MHz": 6.56}, "Y1": {"Vzz_1e21_V_per_m2": -5.45, "asymmetry": 0.84}, "Y2": {"Vzz_1e21_V_per_m2": -4.53, "asymmetry": 0.99}, "Cu1": {"Vzz_1e21_V_per_m2": -8.76, "asymmetry": 0.11, "Vzz_axis": "at 88° to its shortest bond (to O)", "isotope": "63Cu", "quadrupole_coupling_size_MHz": 46.6, "highest_NQR_line_MHz": 23.3}, "Cu2": {"Vzz_1e21_V_per_m2": -8.03, "asymmetry": 0.12, "Vzz_axis": "at 88° to its shortest bond (to O)", "isotope": "63Cu", "quadrupole_coupling_size_MHz": 42.7, "highest_NQR_line_MHz": 21.4}, "Pt": {"Vzz_1e21_V_per_m2": null}, "O1": {"Vzz_1e21_V_per_m2": 10.8, "asymmetry": 0.15, "isotope": "17O", "quadrupole_coupling_size_MHz": 6.7, "highest_NQR_line_MHz": 2.0}, "O2": {"Vzz_1e21_V_per_m2": 10.9, "asymmetry": 0.04, "isotope": "17O", "quadrupole_coupling_size_MHz": 6.73, "highest_NQR_line_MHz": 2.02}, "O3": {"Vzz_1e21_V_per_m2": 9.3, "asymmetry": 0.68, "isotope": "17O", "quadrupole_coupling_size_MHz": 5.76, "highest_NQR_line_MHz": 1.61}, "O4": {"Vzz_1e21_V_per_m2": 9.55, "asymmetry": 0.83, "isotope": "17O", "quadrupole_coupling_size_MHz": 5.91, "highest_NQR_line_MHz": 1.61}, "O5": {"Vzz_1e21_V_per_m2": 5.44, "asymmetry": 0.4, "isotope": "17O", "quadrupole_coupling_size_MHz": 3.37, "highest_NQR_line_MHz": 0.981}, "O6": {"Vzz_1e21_V_per_m2": 5.39, "asymmetry": 0.47, "isotope": "17O", "quadrupole_coupling_size_MHz": 3.34, "highest_NQR_line_MHz": 0.962}}}, "structure": {"cell": {"a": 12.302, "b": 5.689, "c": 7.354, "beta": 105.55}, "sites": [["Ba", "2a", -0.0007, 0, 0.0002], ["Sr", "2a", 0.1497, 0, 0.5273], ["Sr", "2a", 0.2972, 0, 0.0517], ["Y", "2a", 0.4593, 0, 0.6548], ["Y", "2a", 0.8387, 0, 0.4004], ["Cu", "2a", 0.5621, 0, 0.3276], ["Cu", "2a", 0.7362, 0, 0.7272], ["Pt", "2a", 0.648, 0, 0.0281], ["O", "2a", 0.4772, 0, 0.9825], ["O", "2a", 0.8149, 0, 0.0724], ["O", "4b", 0.1323, 0.2699, 0.8114], ["O", "4b", 0.1697, 0.2703, 0.2459], ["O", "4b", 0.3245, 0.2634, 0.6462], ["O", "4b", 0.4739, 0.2362, 0.4076]], "relaxed_in": "r²SCAN+U (U = 3 eV on Cu)", "starting_structure": "a calculated one from the Materials Project"}, "ground_state": {"method": "r²SCAN+U", "program": "dft", "energy_above_hull_meV_per_atom": 14, "magnetic_order": "ferrimagnetic"}, "notes_on_the_results": {"notes": ["In 10²¹ V/m², Vzz comes out as −10.3 (asymmetry 0.10) at Pt. That isn't given as a value, since it's what is left of large parts that cancel, on which our codes have disagreed.", "By Löwdin's projections, Cu1's d orbitals hold 9.33 electrons, and dxy + dx²−y² − (dxz + dyz)/2 − dz² is −0.55, with z along the axis of Vzz; Cu2's d orbitals hold 9.32 electrons, and dxy + dx²−y² − (dxz + dyz)/2 − dz² is −0.55, with z along the axis of Vzz. These counts move charge from anions to cations, so they compare only between sites with like neighbours, and to about 0.03 electron. A positive imbalance makes Vzz more positive, but uneven p orbitals, which aren't counted, often outweigh it.", "Where the asymmetry is near 1, Vzz's sign and axis say little.", "The remaining notes are on the crystal's structure and ground state.", "Its opposed Cu moments are equal, as in an antiferromagnet, and it counts as ferrimagnetic only because no symmetry relates their sites.", "The electrons with a U may settle in several states, and this is the lowest that a search found in this cell."]}, "run_times": {"this_property": ["r²SCAN+U single point with electric field gradients (18 atoms, 240 k-points, spin-polarised): 60 s on 16 vCPUs (AMD EPYC).", "r²SCAN+U single point (18 atoms, 240 k-points, spin-polarised): 78 s on 16 vCPUs (AMD EPYC).", "Together these used 37 vCPU-minutes."]}}